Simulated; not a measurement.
{"formula": "CeCo2Br8", "space_group": "C2/c", "property": "magnetic ground state among collinear orders", "method": {"name": "r²SCAN+U+rVV10 (U = 2.3 eV on Co)", "program": "dft", "known_error": "On oxides and halides with a U in our tests, it told rightly whether a magnet has a net moment or is an antiferromagnet in 158 of 184, missed measured ordered moments by 0.3 μB on average, and gave an order to 10 of 11 that really have none."}, "notes": ["The moments are spins alone, and a site's is that within a sphere whose radius is about 0.4 of its atom's shortest bond.", "A label such as Br1 counts that element's sites, in the structure's order.", "r²SCAN leaves the 4f electron of trivalent Ce at the Fermi level, which can make an insulator a metal. A partly filled 4f shell has several states in r²SCAN, and a calculation can end in one that is up to 0.1 eV per atom above the lowest.", "In our tests on five chlorides and bromides, the gap in r²SCAN with a U was up to 1.5 eV too narrow."], "caution": "Some of these results are doubtful; see the notes after them.", "structure": {"cell": {"a": 18.577, "b": 7.891, "c": 12.893, "beta": 133.1}, "sites": [["Ce", "4e", 0, -0.0197, 0.25], ["Co", "8f", 0.0902, 0.2683, 0.5307], ["Br", "8f", 0.0788, 0.2356, 0.2001], ["Br", "8f", 0.091, 0.2735, 0.7214], ["Br", "8f", 0.1699, 0.5119, 0.5552], ["Br", "8f", 0.167, 0.0077, 0.5412]], "relaxed_in": "r²SCAN+U+rVV10 (U = 2.3 eV on Co)", "starting_structure": "a calculated one from the Alexandria database"}, "values": {"magnetic_order": "antiferromagnetic", "kind_of_order_is_decided_in_this_method": false, "net_moment_μB_per_formula_unit": 0.0, "site_moments_μB": {"Ce": [0.04, -0.04], "Co": [2.55, -2.55], "Br1": [0.03, -0.03], "Br3": [0.07, -0.07], "Br4": [0.03, -0.03]}, "list_of_orders": [{"order": "spins opposed in none of the Co–Co pairs at 4.65 Å, all at 5.12 Å, none at 5.52 Å and half at 6.08 Å", "energy_meV_per_magnetic_atom": -1.3}, {"order": "the ground state's order (spins opposed in all of the Co–Co pairs at 4.65 Å, all at 5.12 Å, none at 5.52 Å and none at 6.08 Å)", "energy_meV_per_magnetic_atom": -1.1}, {"order": "spins opposed in all of the Co–Co pairs at 4.65 Å, all at 5.12 Å, none at 5.52 Å and all at 6.08 Å", "energy_meV_per_magnetic_atom": -0.7}, {"order": "spins opposed in none of the Co–Co pairs at 4.65 Å, none at 5.12 Å, all at 5.52 Å and none at 6.08 Å", "energy_meV_per_magnetic_atom": -0.5}, {"order": "parallel spins", "energy_meV_per_magnetic_atom": 0}]}, "ground_state": {"method": "r²SCAN+U+rVV10", "program": "dft", "energy_above_hull_meV_per_atom": 104}, "notes_on_the_results": {"notes": ["By their coarse meshes of k-points, the list's energies can be several meV off.", "The crystal's relaxation moved far from the starting structure.", "The magnetic order is undecided, since the lowest states are too close to rank with confidence. One of them has a net moment of 3.0 μB per formula unit, and the values are for another. Spins are opposed in all of the Co–Co pairs at 4.65 Å and in all at 5.12 Å. The spins form alternating (1 1 −2) layers, 2.2 to 2.5 Å apart.", "This is the lowest state found from 16 collinear starts. The list's distances and energies, per Co, are from rougher runs with fewer k-points, on the structure relaxed from parallel spins. With the full k-points, and relaxed only where that promised a gain, this state lies 1.1 meV per Co below parallel spins. Relaxing this order promised next to no gain, so its structure is the one to which the parallel start relaxed. The order that is lowest in the list has no final run to set against this one, so the pattern of the opposed spins is in doubt. In the rougher runs, an opposed order at −0.5 meV per Co has a gap in r²SCAN+U+rVV10 that is 0.05 eV wider than parallel spins'. The list leaves out further states, from −0.2 up.", "The electrons with a U may settle in several states, and this is the lowest that a search found in this cell.", "Its Ce comes out tetravalent, with no moment, which is doubtful in a compound without N, O, F or Cl: in our tests Ce was trivalent in all 30 such compounds that had a gap and a measured structure, though most of their formulas ask for that. So the real crystal, if it exists, may have moments on Ce, and then a narrower gap or none, whatever the method's usual error."]}}